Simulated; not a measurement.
{"material": "amorphous Al₇₈Hf₁₂Sr₁₀ oxide", "nominal_atomic_percent": {"Al": 31.08, "Hf": 4.78, "O": 60.16, "Sr": 3.98}, "how_its_cells_were_made": "The learned potential PET-MAD-S 1.6 cooled 6 melts of about 103 atoms (starting temperature 3000 to 3500 K) at 66 to 77 K/ps, with its pressure corrected to DFT's, to 45% of their starting temperature, and then to 300 K in a few ps. VASP, in r²SCAN+rVV10 without spin, then relaxed each glass's atoms and volume at 0 K. Springs kept the hot anions from pairing. So fast a quench leaves more disorder than a real glass has, and the composition may really crystallise or unmix.", "cell": "Number 4 of 6. One cell's values scatter about the glass's.", "atoms_in_the_cell": {"Al": 32, "Hf": 5, "O": 62, "Sr": 4}, "structure": {"method": "A learned potential's quench, last relaxed in r²SCAN+rVV10 by our DFT code.", "cubic_cell_side_angstrom": 10.737, "positions_angstrom": {"Al": [[3.76, 8.6, 8.94], [6.73, 4.47, 5.28], [4.05, 2.72, 8.76], [9.76, 6.03, 1.47], [9.85, 2.95, 3.91], [8.91, 2.86, 10.73], [0.34, 5.76, 4.22], [3.01, 6.2, 9.44], [9.9, 0.27, 5.82], [7.97, 4.04, 2.35], [7.54, 2.01, 4.29], [2.0, 5.28, 1.49], [8.92, 8.17, 8.31], [0.16, 10.33, 8.45], [7.83, 0.79, 1.76], [4.51, 3.98, 3.0], [2.24, 0.4, 9.86], [3.44, 1.07, 2.06], [9.59, 5.38, 9.25], [0.87, 2.42, 1.38], [4.42, 9.07, 6.13], [6.82, 4.31, 8.6], [7.2, 9.75, 6.2], [1.97, 9.98, 4.02], [1.73, 3.74, 9.63], [5.67, 2.98, 0.57], [5.99, 6.27, 10.24], [5.71, 1.85, 6.78], [2.55, 0.73, 6.72], [2.03, 2.38, 4.35], [0.12, 10.67, 1.09], [7.56, 6.44, 7.0]], "Hf": [[9.81, 8.94, 3.59], [5.87, 9.66, 3.02], [3.56, 6.59, 4.26], [6.76, 6.65, 3.32], [8.2, 8.47, 0.81]], "O": [[9.21, 10.37, 1.7], [9.19, 6.42, 7.87], [1.45, 1.86, 5.92], [5.97, 4.47, 10.28], [8.64, 9.92, 5.19], [6.81, 10.05, 1.14], [0.32, 4.46, 8.96], [4.82, 1.93, 10.13], [10.3, 7.32, 4.53], [2.63, 0.87, 3.62], [7.48, 4.56, 6.89], [6.81, 0.51, 7.08], [8.29, 9.07, 9.68], [6.74, 7.08, 0.86], [0.39, 10.06, 4.94], [8.52, 3.83, 9.24], [0.58, 10.29, 10.18], [1.66, 3.76, 0.67], [5.37, 5.14, 4.19], [4.82, 9.32, 7.8], [3.45, 9.86, 10.13], [0.53, 5.62, 2.42], [6.2, 2.63, 5.3], [7.97, 3.82, 4.16], [4.14, 7.38, 5.92], [2.52, 7.5, 8.39], [0.85, 9.8, 2.47], [8.4, 5.78, 2.61], [7.22, 6.36, 5.24], [7.59, 8.29, 7.13], [9.37, 6.5, 10.54], [10.39, 8.85, 7.8], [7.39, 1.98, 0.41], [2.98, 10.04, 5.7], [6.68, 6.15, 8.61], [0.65, 2.52, 3.11], [4.01, 1.56, 7.25], [10.46, 4.27, 4.85], [9.29, 4.17, 1.08], [9.2, 1.76, 5.1], [1.87, 10.62, 8.09], [10.28, 1.77, 0.43], [7.68, 8.47, 3.11], [3.23, 4.47, 9.03], [4.25, 10.28, 2.12], [2.03, 6.32, 0.13], [5.07, 7.74, 3.05], [10.0, 0.76, 7.5], [1.87, 5.94, 5.01], [5.66, 3.14, 7.99], [4.34, 2.55, 1.85], [3.51, 5.42, 2.35], [3.29, 3.49, 4.16], [2.29, 2.13, 9.24], [5.79, 9.59, 5.12], [6.84, 0.73, 3.3], [6.24, 3.97, 2.06], [4.47, 7.16, 9.96], [2.54, 8.28, 3.77], [8.66, 2.25, 2.65], [9.85, 7.84, 1.81], [1.97, 1.03, 0.98]], "Sr": [[10.11, 3.21, 7.02], [6.12, 10.67, 9.51], [2.93, 8.36, 1.33], [1.32, 7.91, 6.37]]}}, "density": {"method": "The volume that VASP's r²SCAN+rVV10 gave after the learned potential's quench.", "known_error": "It was 4% from the measured density (root mean square) in 45 oxide glasses and dense films.", "g_per_cm3": 4.16}, "thermal_conductivity": {"method": "Calculated by the harmonic theory of Allen and Feldman, in r²SCAN+rVV10 without spin, by our plane-wave PAW DFT code. That relaxed the cell's atoms again at its volume, to 0.003 eV/Å, and found its force constants by perturbation theory, at 500 eV and Γ. They were interpolated to 4×4×4 wavevectors, with the long-ranged forces of the Born charges. A mode's diffusivity sums its couplings to the others by the heat flux, and we gave that sum's delta function a Gaussian's standard deviation of 1.4 meV, which is four spacings of the lower half of the modes. The modes have Bose–Einstein statistics, and the structure is frozen at every temperature. Anharmonicity, the long free paths of sound waves, any electrons' heat and a film's interfaces are left out.", "known_error": "It usually reads low, and it failed its check on films. For about 55 bulk oxide glasses at room temperature, it gave a median 0.8 of the measured value, and 0.65 to 1.1 for eight in ten. About a quarter of those were measured as diffusivities, which we multiplied by our own heat capacities. For 19 oxide and nitride films the median was 0.8 too, but that range was 0.5 to 1.6, and it predicted the changes between one laboratory's films no better than assuming none. In–Zn and In–Ga–Zn oxides read 0.45 to 0.75, and no oxide of Hf or Zr could be checked. Other temperatures are nearly unchecked, and the cold values can be much lower still, as Si₃N₄'s was at 100 K.", "at_300_k_w_per_m_k": 1.03, "along_x_y_and_z_at_300_k_w_per_m_k": [1.04, 1.02, 1.03], "by_temperature_w_per_m_k": {"100 K": 0.413, "150 K": 0.635, "200 K": 0.806, "250 K": 0.935, "300 K": 1.03, "400 K": 1.15, "500 K": 1.23, "600 K": 1.27}}, "dielectric_response": {"method": "Perturbation theory in r²SCAN+rVV10 by our DFT code, on a shifted 2×2×2 mesh, with the ions' part from the harmonic modes at Γ. One soft mode can dominate that part in a cell.", "known_error": "These weren't themselves checked against measurements. In 356 oxide cells both constants were a median 2% above those of a method in VASP, whose static constant erred by about 25% against measured oxides. That one was 1.6 to 1.8 times too high for five of nine films with much La or Zr, and only 0.4 to 0.6 of the four highest measured constants, those of Nb₂O₅, SrTa₂O₆, LaLuO₃ and a bismuth borate.", "electronic_dielectric_constant": 2.96, "static_dielectric_constant": 9.38, "mean_born_charges_e": {"Al": 2.73, "Hf": 4.35, "O": -1.92, "Sr": 2.5}}, "run_times": ["r²SCAN+rVV10 relaxation, perturbation theory with a field and Allen–Feldman sums in our DFT code (103 atoms): 532 s on 16 vCPUs (AMD EPYC)."]}